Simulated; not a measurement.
{"formula": "C14H13N3OS", "space_group": "P-1", "property": "relaxed structure and formation energy", "method": {"name": "r²SCAN+rVV10", "program": "dft", "known_error": "On molecular and organic crystals with hydrogen in our tests, none with a Hubbard U, it put 14 formation energies 0.1 eV per atom below their measured enthalpies, and made volumes 5% too small, on average. Its competing phases and elements may have used any of our builds. Put on one zero, their energies agreed within 0.13 meV per atom in nine of ten, but about one magnetic run in fifty ended in another state."}, "notes": ["The hull is built from a list of measured and predicted phases of these elements, in the same method. Most of those were relaxed by a learned potential and then loosely by DFT, which in a few left the potential's cell as it was.", "The formation energy leaves out zero-point energy, which matters with so much hydrogen, and in our tests those of compounds rich in N–H bonds lay 0.06 to 0.19 eV per atom below their measured enthalpies.", "The cohesive energy is relative to free atoms, and not to free molecules.", "An organic compound can lie far above the hull and still keep, since its bonds change only over high barriers.", "The groups are judged by their atoms' distances, and leave out bonds to metals.", "A label such as C1 counts that element's sites, in the structure's order.", "The formation energy is relative to graphite, H₂ molecules, O₂ molecules, N₂ molecules and orthorhombic S₈.", "Our list of phases has no other structure of this formula, so none was compared.", "In a crystal of molecules, the gap in r²SCAN+rVV10 was typically 35 to 45% narrower than by G₀W₀ in our tests."], "structure": {"cell": {"a": 8.356, "b": 8.587, "c": 8.692, "alpha": 94.42, "beta": 92.86, "gamma": 93.15}, "sites": [["C", "2i", 0.0259, 0.2019, 0.1524], ["C", "2i", 0.0283, 0.4999, 0.3022], ["C", "2i", 0.0748, 0.5397, 0.8267], ["C", "2i", 0.0771, 0.6895, 0.9025], ["C", "2i", 0.1278, 0.2415, 0.2819], ["C", "2i", 0.13, 0.3908, 0.3569], ["C", "2i", 0.1627, 0.0509, 0.6312], ["C", "2i", 0.1752, 0.7367, 0.0471], ["C", "2i", 0.2246, 0.0981, 0.7792], ["C", "2i", 0.3606, 0.0296, 0.834], ["C", "2i", 0.3608, 0.8799, 0.5904], ["C", "2i", 0.3943, 0.6519, 0.2174], ["C", "2i", 0.4294, 0.9175, 0.7393], ["C", "2i", 0.4364, 0.7624, 0.4834], ["H", "2i", 0.0249, 0.0857, 0.0947], ["H", "2i", 0.0308, 0.6168, 0.3593], ["H", "2i", 0.0542, 0.099, 0.5856], ["H", "2i", 0.1502, 0.4523, 0.8697], ["H", "2i", 0.1653, 0.1836, 0.8504], ["H", "2i", 0.2034, 0.1539, 0.3249], ["H", "2i", 0.2108, 0.4222, 0.4576], ["H", "2i", 0.2657, 0.8237, 0.3127], ["H", "2i", 0.3454, 0.5757, -0.0073], ["H", "2i", 0.4116, 0.0648, 0.9493], ["H", "2i", 0.4335, 0.6479, 0.5315], ["H", "2i", 0.4361, 0.2039, 0.5254], ["H", "2i", 0.465, 0.14, 0.2223], ["O", "2i", 0.1389, 0.846, 0.1362], ["N", "2i", 0.2298, 0.9451, 0.5373], ["N", "2i", 0.3054, 0.65, 0.0784], ["N", "2i", 0.3556, 0.7504, 0.3323], ["S", "2i", 0.4574, 0.4715, 0.7659]], "relaxed_in": "r²SCAN+rVV10", "before_relaxation": {"source": "a measured one from the Crystallography Open Database", "space_group": "P-1", "cell": {"a": 8.533, "b": 8.813, "c": 9.028, "alpha": 98.9, "beta": 96.98, "gamma": 90.2}, "sites": [["C", "2i", 0.0185, 0.2076, 0.1536], ["C", "2i", 0.0327, 0.5052, 0.3016], ["C", "2i", 0.0694, 0.5341, 0.8292], ["C", "2i", 0.0777, 0.6835, 0.9043], ["C", "2i", 0.119, 0.2475, 0.2849], ["C", "2i", 0.127, 0.3962, 0.3584], ["C", "2i", 0.1733, 0.0521, 0.6354], ["C", "2i", 0.1763, 0.7318, 0.0517], ["C", "2i", 0.229, 0.0929, 0.7814], ["C", "2i", 0.3605, 0.024, 0.8352], ["C", "2i", 0.3672, 0.8796, 0.5936], ["C", "2i", 0.3989, 0.6492, 0.2221], ["C", "2i", 0.4302, 0.915, 0.7405], ["C", "2i", 0.4426, 0.7609, 0.4868], ["H", "2i", 0.0149, 0.107, 0.1032], ["H", "2i", 0.0379, 0.6059, 0.3518], ["H", "2i", 0.0833, 0.0999, 0.5979], ["H", "2i", 0.133, 0.46, 0.8671], ["H", "2i", 0.1788, 0.1662, 0.8437], ["H", "2i", 0.1819, 0.1735, 0.3241], ["H", "2i", 0.1961, 0.4233, 0.4466], ["H", "2i", 0.286, 0.8104, 0.3189], ["H", "2i", 0.334, 0.5833, 0.0088], ["H", "2i", 0.4033, 0.0503, 0.9358], ["H", "2i", 0.4387, 0.662, 0.5208], ["H", "2i", 0.4475, 0.2107, 0.5128], ["H", "2i", 0.4801, 0.1342, 0.2234], ["O", "2i", 0.141, 0.8417, 0.1405], ["N", "2i", 0.2395, 0.9462, 0.5396], ["N", "2i", 0.3063, 0.6462, 0.0833], ["N", "2i", 0.362, 0.7491, 0.3356], ["S", "2i", 0.4541, 0.4743, 0.764]]}}, "values": {"formation_energy_eV_per_atom": -0.086, "energy_above_hull_meV_per_atom": 191, "cohesive_energy_eV_per_atom": 5.04, "band_gap_eV": 2.61, "gap_is_direct": false, "least_direct_gap_eV": 2.65, "density_g_per_cm3": 1.45, "volume_Å3_per_atom": 9.69, "magnetic_order": "none", "covalent_groups_of_non_metals_per_formula_unit": {"C14H13N3OS": 1}, "dimensions_of_bonding": 0, "is_polar": false, "nearest_neighbours_Å": {"H–N": 1.02, "C–H": 1.08, "C–O": 1.23, "C–N": 1.32, "C–C": 1.38, "C–S": 1.68}, "neighbours": {"C1, C2, C3, C5, C6, C9, C10 and C13": "1 H at 1.08 to 1.09 Å and 2 C at 1.38 to 1.40 Å (C–C–C 118 to 120°)", "C4": "3 C (2 at 1.40 and 1 at 1.48 Å)", "C7": "1 H at 1.09 Å, 1 N at 1.34 Å and 1 C at 1.38 Å (N–C–C 123°)", "C8": "1 O at 1.23 Å, 1 N at 1.38 Å and 1 C at 1.48 Å", "C11": "1 N at 1.33 Å and 2 C at 1.40 and 1.51 Å", "C12": "2 N at 1.32 and 1.39 Å (118° apart) and 1 S at 1.68 Å", "C14": "2 H at 1.10 Å (106° apart), 1 N at 1.44 Å and 1 C at 1.51 Å (N–C–C 111°)", "H1, H2, H3, H4, H5, H6, H7, H10, H11, H12 and H13": "1 C at 1.08 to 1.10 Å", "H8": "1 N at 1.02 Å, facing 1 O at 1.85 Å (N–H···O 131°)", "H9": "1 N at 1.02 Å, facing 1 S at 2.36 Å (N–H···S 164°)", "O": "1 C at 1.23 Å", "N1": "2 C at 1.33 and 1.34 Å (118° apart)", "N2 and N3": "1 H at 1.02 Å and 2 C at 1.32 to 1.44 Å (C–N–C 123 to 127°)", "S": "1 C at 1.68 Å"}, "lowest_mixture_of_other_formulas": [{"formula": "C", "share_of_atoms": 0.438}, {"formula": "(NH4)2S", "space_group": "Fm-3m", "share_of_atoms": 0.344, "formation_energy_eV_per_atom": -0.377, "structure_is_from": "OQMD"}, {"formula": "NH3·H2O", "space_group": "Pbca", "share_of_atoms": 0.219, "formation_energy_eV_per_atom": -0.675}], "energy_above_that_mixture_meV_per_atom": 191}, "measured": ["Measured at 298 K: a = 8.533 Å, b = 8.813 Å, c = 9.028 Å, α = 98.90°, β = 96.98° and γ = 90.20° (Yamin and Malik, Acta Crystallographica E, 2007; COD 2216462). The relaxed volume is 6.9% smaller. In the measured cell, the relaxed fractional coordinates put every atom but H within 0.10 Å of its measured place, and every H within 0.26 Å. A measured place of H is often rough, above all where it was found with X-rays, which hardly see H and put it too near the atom that it is bonded to."], "notes_on_the_results": {"notes": ["DFT reaches this structure both by itself and after a learned potential has taken the relaxation's first steps. No distortion of lower symmetry was looked for, except any that an order of spins or orbitals brings, so the crystal may be unstable against one.", "Its volume ends 7% smaller than in the measured structure from which it began. The calculation leaves out thermal and zero-point expansion.", "The strongest bonds, judged by their lengths, form separate C₁₄H₁₃ON₃S groups, and the shortest contact between those is H–H at 2.10 Å. Between atoms other than H it is C–O at 3.21 Å.", "No moments survive from a start with parallel spins.", "The band gap is indirect, from a point near k = (0.38, −0.52, 0.3) to Γ. The least direct gap lies at Γ. Here k is in the reciprocal axes of the conventional cell."]}, "run_times": {"relaxation_and_ground_state": ["The learned potential PET-MAD, first guess at the structure, which DFT may not use (64 atoms): 31 s on 4 vCPUs (Intel Xeon).", "r²SCAN+rVV10 single point, 2 runs (64 atoms, 16 k-points, spin-polarised): 11 to 14 s each on 16 vCPUs (AMD EPYC).", "r²SCAN+rVV10 relaxation, 5 runs (64 atoms): from 11 s (16 k-points, 2 steps) to 59 s (16 k-points, 18 steps) on 16 vCPUs, summing to 2.2 min.", "r²SCAN+rVV10 single point with band energies, 3 runs (64 atoms, 16 k-points): from 13 s (bands at 15 k-points) to 31 s (bands at 95 k-points) on 16 vCPUs, summing to 70 s.", "Together these used 63 vCPU-minutes."]}}